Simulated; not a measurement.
{"formula": "Rb2UPo3", "space_group": "C2/m", "property": "relaxed structure and formation energy", "method": {"name": "r²SCAN+rVV10", "program": "dft", "known_error": "On compounds of Pa to Cm in our tests, with or without rVV10, it missed over 50 measured formation enthalpies by 0.07 to 0.08 eV per atom and 147 volumes by 2.2% on average."}, "notes": ["DFT took every step of the relaxation. No distortion of lower symmetry was looked for, except any that an order of spins or orbitals brings, so the crystal may be unstable against one.", "The values with spin–orbit coupling rest on a further run, with no atom moved and the spins started along c. All the others leave it out. With Pa to Cm we haven't tested the coupling's effect on the formation energy against measurement, and it can differ much between functionals and between programs.", "The hull is built from a list of measured and predicted phases of these elements, in the same method. Most of those were relaxed by a learned potential and then loosely by DFT, which in a few left the potential's cell as it was.", "In our tests the cohesive energies of Th to Cm missed by up to 1 eV per atom.", "Without spin–orbit coupling, which lowers free atoms of Tl, Pb, Bi and Po, the cohesive energy is too high.", "The density takes Po's mass number as 209.", "A label such as Rb1 counts that element's sites, in the structure's order.", "Our list of phases has no other structure of this formula, so none was compared.", "Nearly all the compounds of Po from which the hull is built are copies of like elements' compounds, so a missing competing phase is likelier than usual.", "A partly filled 5f shell has several states in r²SCAN, and a calculation can end in one that is up to 0.1 eV per atom above the lowest, with another gap and another ranking of the magnetic orders.", "The moments on uranium are the spins alone, without the orbital moment, which opposes the spin and is usually as large or larger. The real moments on uranium, and their order, may be quite different, or they may vanish.", "Its gap is called direct or indirect in the zone of the magnetic cell, which is twice as large as the crystal's primitive cell and folds its bands.", "Without spin–orbit coupling, the gap in r²SCAN+rVV10 of a compound of Pb, Bi or Po can be far wider than the real one, as it is in PbTe and Bi₂Te₃.", "r²SCAN+rVV10 can choose the wrong magnetic order, or give one to a crystal that really has none."], "caution": "Some of these results are doubtful; see the notes after them.", "values": {"formation_energy_eV_per_atom": -0.962, "energy_above_hull_meV_per_atom": 0, "cohesive_energy_eV_per_atom": 3.46, "band_gap_eV": 0.37, "gap_is_direct": false, "least_direct_gap_eV": 0.41, "density_g_per_cm3": 6.7, "volume_Å3_per_atom": 42.82, "magnetic_order": "antiferromagnetic", "kind_of_order_is_decided_in_this_method": true, "net_moment_μB_per_formula_unit": 0.0, "formation_energy_with_spin_orbit_eV_per_atom": -0.897, "band_gap_with_spin_orbit_eV": 0.31, "dimensions_of_bonding": 3, "is_polar": false, "nearest_neighbours_Å": {"U–Po": 3.18, "Rb–Po": 3.54}, "neighbours": {"Rb1": "6 Po (2 at 3.54 and 4 at 3.84 Å) [octahedron, angles 76 to 104°]", "Rb2": "6 Po (2 at 3.56 and 4 at 3.60 Å) [octahedron, angles 83 to 97°]", "Rb3": "6 Po (2 at 3.60, 2 at 3.74 and 2 at 3.88 Å) and 1 Rb at 4.34 Å", "U": "6 Po (4 at 3.18 and 2 at 3.19 Å) [octahedron, angles 81 to 98°]", "Po1": "2 U at 3.18 Å (99° apart) and 4 Rb (1 at 3.54, 1 at 3.56 and 2 at 3.74 Å)", "Po2": "2 U at 3.18 and 3.19 Å (97° apart) and 4 Rb (2 at 3.60, 1 at 3.84 and 1 at 3.88 Å)"}, "lowest_mixture_of_other_formulas": [{"formula": "RbUPo2", "space_group": "R-3m", "share_of_atoms": 0.667, "formation_energy_eV_per_atom": -0.971, "structure_is_by_analogy": true}, {"formula": "RbPo", "space_group": "Pbam", "share_of_atoms": 0.333, "formation_energy_eV_per_atom": -0.9, "structure_is_by_analogy": true}], "energy_above_that_mixture_meV_per_atom": -14}, "structure": {"cell": {"a": 8.314, "b": 14.358, "c": 9.048, "beta": 107.93}, "sites": [["Rb", "2a", 0, 0, 0], ["Rb", "2d", 0, 0.5, 0.5], ["Rb", "4g", 0, 0.3488, 0], ["U", "4h", 0, 0.1683, 0.5], ["Po", "4i", 0.1979, 0, 0.7054], ["Po", "8j", 0.2414, 0.1869, 0.2871]], "relaxed_in": "r²SCAN+rVV10", "before_relaxation": {"source": "a guess, made by putting other elements into another crystal's structure, with its cell estimated from like compounds, by learned potentials and a fit to DFT's volumes", "space_group": "C2/m", "cell": {"a": 8.391, "b": 14.524, "c": 9.244, "beta": 107.95}, "sites": [["Rb", "2a", 0, 0, 0], ["Rb", "2d", 0, 0.5, 0.5], ["Rb", "4g", 0, 0.3503, 0], ["U", "4h", 0, 0.168, 0.5], ["Po", "4i", 0.1891, 0, 0.7028], ["Po", "8j", 0.2368, 0.1917, 0.2914]]}}, "notes_on_the_results": {"notes": ["The formation energy is relative to bcc Rb, α-U and simple cubic Po.", "The relaxed crystal is itself among the listed phases, one built by analogy with a form of Rb₂UTe₃.", "Polonium and uranium have no stable isotopes, so this crystal is radioactive.", "Spin–orbit coupling changes the gap by at most a third, and on average narrows the direct gaps by under a third of the least one, so the bands are taken not to be inverted by it. Its band edges weren't searched for again with spin–orbit coupling, so its gap with that may be too wide."]}, "run_times": {"relaxation_and_ground_state": ["r²SCAN+rVV10 single point, 17 runs: from 36 s (12 atoms, 120 k-points, spin-polarised, light settings) to 5.1 min (24 atoms, 48 k-points, spin-polarised, light settings) on 16 vCPUs, summing to 28 min.", "r²SCAN+rVV10 relaxation, 6 runs (spin-polarised): from 3.4 min (12 atoms, 180 k-points, 2 steps) to 28 min (24 atoms, 24 k-points, 16 steps) on 16 vCPUs (Intel Xeon), summing to 77 min.", "r²SCAN+rVV10 single point with band energies, 3 runs (24 atoms, spin-polarised): from 2.9 min (18 k-points, bands at 13 k-points) to 9.5 min (48 k-points, bands at 61 k-points) on 16 vCPUs (Intel Xeon), summing to 20 min.", "r²SCAN+rVV10+SOC single point with band energies (24 atoms, 18 k-points, bands at 13 k-points): 46 min on 16 vCPUs (Intel Xeon).", "Together these used 46 vCPU-hours."]}}